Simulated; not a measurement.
{"formula": "RbNaCeS3", "space_group": "P2_1/m", "property": "effective masses", "method": {"name": "r²SCAN+rVV10 without spin–orbit coupling or phonons, as the bare bands' conductivity masses, averaged over each edge's carriers at 300 K", "program": "The DFT code and BoltzTraP2 26.3.1"}, "notes": ["A carrier's mass is the harmonic mean over directions.", "The distance to the next band is the least at one k-point, among the states within 0.1 eV of the edge.", "A density-of-states mass gives the effective density of states at 300 K, and can lie under the conductivity mass where a band isn't parabolic.", "Values are capped at 50 mₑ. A heavier mass is only rough, and the interpolation's noise can make it far too light.", "Coordinates of k are in the reciprocal axes of the conventional cell.", "The remaining notes are on the crystal's structure and ground state.", "r²SCAN leaves the 4f electron of trivalent Ce at the Fermi level, which can make an insulator a metal. A partly filled 4f shell has several states in r²SCAN, and a calculation can end in one that is up to 0.1 eV per atom above the lowest.", "The gap in r²SCAN+rVV10 is typically 20 to 30% too narrow, by our tests."], "caution": "Some of these results are doubtful; see the notes after them.", "values": {"electron_mass_mₑ": "over 50", "electron_masses_by_direction_mₑ": {"along b": 21, "along c": "over 50", "normal to the bc plane": "over 50"}, "electron_density_of_states_mass_mₑ": 34, "effective_density_of_conduction_states_at_300_K_per_cm3": 5e+21, "conduction_bottom_at": "zone-boundary point k = (0.5, 0, 0.5)", "distance_to_the_next_conduction_band_eV": 0.0, "hole_mass_mₑ": 4.7, "hole_masses_by_direction_mₑ": {"along b": 1.9, "at 6° from [10−1]": 10, "at 6° from [101]": "over 50"}, "hole_density_of_states_mass_mₑ": 7.3, "effective_density_of_valence_states_at_300_K_per_cm3": 5e+20, "valence_top_at": "zone-boundary point k = (0, 0, 0.5)", "distance_to_the_next_valence_band_eV": 0.0}, "structure": {"cell": {"a": 7.928, "b": 4.15, "c": 9.8, "beta": 88.04}, "sites": [["Rb", "2e", 0.0713, 0.25, 0.332], ["Na", "2e", 0.7373, 0.25, 0.0005], ["Ce", "2e", 0.4221, 0.25, 0.6856], ["S", "2e", 0.1483, 0.25, 0.8344], ["S", "2e", 0.4343, 0.25, 0.1777], ["S", "2e", 0.6884, 0.25, 0.4839]], "relaxed_in": "r²SCAN+rVV10", "starting_structure": "a calculated one from the Alexandria database"}, "ground_state": {"method": "r²SCAN+rVV10", "program": "dft", "energy_above_hull_meV_per_atom": 61, "magnetic_order": "none"}, "notes_on_the_results": {"notes": ["The conduction band comes within 0.02 eV of its bottom at the zone-boundary point k = (0, 0, 0.5) too.", "Electrons, whose edge lies at the zone-boundary point k = (0.5, 0, 0.5): 21.1 mₑ along b, 190 along c and 4100 normal to the bc plane, with a harmonic mean of 57. Their band comes within 0.02 eV of that edge at the zone-boundary point k = (0, 0, 0.5), where the gap counts as direct. Their density-of-states mass, with all bands and valleys, is 34.3 mₑ. At the edge's own wavevector, the next band lies 0.06 eV higher. Among the states within 0.1 eV of the edge, that vertical distance falls to zero.", "Holes, whose edge lies at the zone-boundary point k = (0, 0, 0.5): 1.89 mₑ along b, 10.4 at 6° from [10−1] and 72 at 6° from [101], with a harmonic mean of 4.69. Their density-of-states mass, with all bands and valleys, is 7.33 mₑ. At the edge's own wavevector, the next band lies 0.10 eV lower. Among the states within 0.1 eV of the edge, that vertical distance falls to zero.", "HSE06 puts the conduction bottom at zone-boundary point k = (0, 0.5, 0.5), so the electrons' masses may differ from these.", "The gap of these bands, 1.25 eV, is well under HSE06's with spin–orbit coupling, 2.10, so their edges may be other states than the real ones, or have other shapes.", "The conduction band may be cerium's 4f, which r²SCAN misplaces.", "The remaining notes are on the crystal's structure and ground state.", "Its Ce comes out tetravalent, with no moment, which is doubtful in a compound without N, O, F or Cl: in our tests Ce was trivalent in all 30 such compounds that had a gap and a measured structure, though most of their formulas ask for that. So the real crystal, if it exists, may have moments on Ce, and then a narrower gap or none, whatever the method's usual error."], "on_the_method": {"known_error": "We have no test on bands as narrow as its electrons' and holes', whose masses depend strongly on the functional, and whose real carriers often hop as small polarons."}}, "run_times": {"this_property": ["r²SCAN+rVV10 single point with band energies, 5 runs (12 atoms, 36 k-points): from 9 s (bands at 52 k-points) to 27 s (bands at 320 k-points) on 16 vCPUs (Intel Xeon), summing to 84 s.", "BoltzTraP2, band interpolation and Boltzmann transport (12 atoms, 19 bands, 569 irreducible k-points): 12 s on 4 vCPUs (AMD EPYC).", "Together these used 23 vCPU-minutes."]}}